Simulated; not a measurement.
{"fragment": "Al(CH3)2Cl", "formula": "AlC2H6Cl", "covered_by": "CO*, 12 in the cell, or 11.2 a nm²", "face": "RuAl(100)", "about": "Part of a network of reactions for the thermal atomic layer deposition of RuAl on itself. The slab was cut from the crystal at rev-vdW-DF2's lattice (a = 2.993 Å), and is 8.8 Å thick, with its lowest 57% of atoms held and Al outermost. In rev-vdW-DF2 it had the lowest surface energy of 8 endings of 5 low-index faces that aren't polar, each in its smallest cell, at chemical potentials midway between those of the film's equilibria with its two neighbouring solids. In rev-vdW-DF2's tests of this slab with Cl, CO and an adatom, a finer k-mesh than the energies' moved an energy of adsorption by up to 0.02 eV (0.9%), a wider cell (where the site was the same) by 0.02 eV (0.9%), and more held layers by 0.02 eV (1.2%), where the percentages are of those energies' mean size.", "method": "Plane-wave PAW DFT in our DFT code. rev-vdW-DF2 made the structures and vibrations, from starts that learned potentials proposed, and r²SCAN+rVV10, optB88-vdW and RPBE are single points on those structures. optB88-vdW is close kin to rev-vdW-DF2, so their agreement shows little. RPBE has no dispersion, so it binds large fragments too weakly, to the slab and to each other. A star marks what is adsorbed. Energies are electronic, with no zero-point energy unless they say so. PET-MAD ran with D3 dispersion. The slab is Al48Ru36, with its lowest 48 atoms held, in a cell of 1.07 nm² by 30 Å, with a dipole correction. Its k-mesh is 2×2 shifted for structures and 3×3 for energies, which are extrapolated from a Gaussian smearing of 0.2 eV. Each energy had a search for lower electronic states. rev-vdW-DF2's also tested for a magnet, and the other methods have spin only where it found one. In a bond or a structure the slab's atoms are marked (s) and the layer's (l), and z is from the slab's highest atom under the layer alone. Atoms count as bonded within 1.22 times the sum of their covalent radii plus 0.1 Å, and hollows of different stacking aren't told apart. Wavenumbers are with the slab held still, so by the reduced mass the stretch of a bond to one of its atoms is too low, by up to about half where that atom is much the lighter. The layer is held still too, so the stretch of a heavy atom's bond to one of its light atoms can be several times too low. The layer's copies are spectators, and whatever the equation names is added to them. Every structure has that same count, which stay whole on the slab but are arranged anew, and its energy is taken against the layer alone, as its own search arranged it, which needn't be the lowest way. What is added can squeeze the spectators into the rest of a small cell, which can cost more than on a wide face at this coverage. Only a metal atom that is added, bare or in a complex, may bond to spectators, and not if one of its ligands is their like. Any other bond to one counts as another species, and so as another step. Whether such a layer would form, or last at a process's temperature, isn't tested here.", "the_layer_alone_in_rev-vdW-DF2": {"copies_by_their_bonds": {"C to 1 Al": 12}}, "known_errors": ["Against 9 binding energies of H, O and small molecules on Ru, Rh and Ir, derived from measurements, the mean absolute error was 0.33 eV (29% of the mean size) in rev-vdW-DF2, 0.49 (43%) in r²SCAN+rVV10, 0.33 (29%) in optB88-vdW and 0.29 (25%) in RPBE. In rev-vdW-DF2, all of them were too strong. RPBE's error is mostly that of NH₃ and two alkanes, which it binds too weakly or not at all. In rev-vdW-DF2, 7 differences between them of over 0.2 eV (0.61 on average) were 25% off, and 100% had the right sign. So rev-vdW-DF2 missed our pass mark (0.2 eV and 25%, with differences under 50% off and 85% right in sign). Trends between faces are barely tested. No measured case had a halogen, a precursor or a large ligand, or was on Mo or a compound.", "In all 26 whole reactions that were checked against tabulated enthalpies (of metal halides, carbonyls and RuO₄), all four methods put the way from the gaseous precursor to the film too far uphill, by a mean 1.6 to 1.9 eV a molecule (47% to 57% of the mean size). Their spread doesn't show this error, and how it's shared among the steps is unknown.", "That check is of clean faces. Among spectators only two values were checked, water's binding among O on Ru and CO's barrier to burning among O on Rh (with 0.44 of a layer, against the measured 0.5), and the mean absolute error was 0.18 eV (20% of the mean size) in rev-vdW-DF2, 0.33 (37%) in r²SCAN+rVV10, 0.18 (21%) in optB88-vdW and 0.27 (30%) in RPBE. These are too few for a pass.", "A lower arrangement may exist. A fragment that is no step's reactant has seldom had such a start.", "Of 161 random states and tops on covered faces, a search twice as long from another seed found one lower by over 0.1 eV for 29 (18%), by 1.12 eV at most, and only a higher one for 25. It found one for 1 of the 2 that had none.", "In 14 random cases with no spin in the narrower cells, VASP's r²SCAN+rVV10 gave the saddles' heights over their two ends within 0.008 eV of this program's on average (1.0% of their mean size), and 0.04 eV at worst."], "search": "The learned potential PET-MAD relaxed 56 starts, and then 48 changes to the lowest. The starts brought the free molecule down onto the layer or into a hole in it, or took its poses from the clean face, so a lower form may lie behind a barrier. Some were set aside, as two spectators came within bonding distance (35 starts); a spectator rose out of contact with the slab (1 start). Another learned potential relaxed the lowest again. DFT relaxed 5 of the proposed structures.", "reaction": "Al(CH3)2Cl(g) → Al(CH3)2Cl*", "its_energy_eV": {"covered": {"rev-vdW-DF2": -0.31, "r²SCAN+rVV10": -0.34, "optB88-vdW": -0.46, "RPBE": 0.13, "range": "0.59 eV, 190% of their mean size (0.15 eV without RPBE)", "signs": "differ, but only by RPBE's"}, "clean": {"rev-vdW-DF2": -1.77, "r²SCAN+rVV10": -1.95, "optB88-vdW": -1.79, "RPBE": -0.88}}, "rise_from_the_clean_face_eV": {"rev-vdW-DF2": 1.47, "r²SCAN+rVV10": 1.61, "optB88-vdW": 1.33, "RPBE": 1.01, "range": "0.60 eV, 44% of their mean size (0.28 eV without RPBE)", "signs": "agree"}, "entrance": {"about": "A rough estimate of what it costs to get through the layer. PET-MAD pressed the molecule through the layer onto the slab and lifted it off in several ways, and DFT relaxed only the highest point of the lowest one or two, with the height of its centre held and springs that keep its bonds from stretching far, which can raise it. A point whose layer then moved by over 0.8 Å is passed over, so the easiest way in may be lower. It lay 2.1 Å from the slab. That is no saddle, it includes any rearranging of the layer, and the factor has no entropy. The layer moved by up to 0.5 Å in that relaxation, so a point further in may lie higher.", "above_the_free_molecule_eV": {"rev-vdW-DF2": 2.74, "r²SCAN+rVV10": 2.34, "optB88-vdW": 3.12, "RPBE": 5.66, "range": "3.32 eV, 96% of their mean size (0.78 eV without RPBE)", "signs": "agree"}, "°C": [200, 300, 400], "log10_Boltzmann_factor": {"rev-vdW-DF2": [-29.2, -24.1, -20.5], "r²SCAN+rVV10": [-24.9, -20.6, -17.5], "optB88-vdW": [-33.3, -27.5, -23.4], "RPBE": [-60.3, -49.8, -42.4], "range": [35.4, 29.2, 24.9], "range_without_RPBE": [8.4, 6.9, 5.9]}}, "in_rev-vdW-DF2": {"bonded": "it lies clear of the slab", "bonded_on_the_clean_face": "Al to 4 Al and 1 Ru; C to 1 Al; Cl to 1 Al", "bonds_to_the_slab_Å": "none, and the nearest contact is 5.75 Å", "own_bonds_Å": {"Al1–C2": 1.95, "Al1–C6": 1.95, "Al1–Cl10": 2.13}, "bader_charge_e": 0.04, "bader_charges_e": {"Al1": 2.27, "C2": -0.73, "C6": -0.73, "Cl10": -0.81}, "work_function_eV": {"the_layer_alone": 5.19, "with_it": 5.29}, "wavenumbers_cm-1": "27 31 38 43 67 85 107 113 162 163 179 431 568 583 626 678 705 728 1189 1190 1397 1399 1404 1407 2935 2942 3003 3004 3025 3026", "to_the_nearest_spectators_Å": ["H9–O(l) 2.86", "H4–O(l) 2.87", "Al1–O(l) 2.89"], "structure_Å": "Al1 0.00 0.00 6.04; C2 -1.88 0.51 6.17; H3 -2.51 -0.08 5.49; H4 -2.04 1.58 5.96; H5 -2.25 0.32 7.19; C6 1.56 1.16 6.17; H7 2.36 0.84 5.48; H8 1.98 1.11 7.18; H9 1.32 2.22 5.96; Cl10 0.40 -2.10 5.98; O(l) 1.58 2.77 3.16; O(l) -2.52 1.96 3.16; O(l) -0.06 0.28 3.17"}, "notes": ["Al(CH3)2Cl* is bound differently on the clean face (Al to 4 Al and 1 Ru; C to 1 Al; Cl to 1 Al), so the two faces' values are of unlike states."], "run_times": ["a search for a fragment's layers with the learned potential PET-MAD (132 atoms): 3,800 s on 16 vCPUs (AMD EPYC).", "anneals by molecular dynamics, and relaxations with a learned potential, and not DFT (108 atoms): 190 s on one shared H100.", "relaxations with a learned potential, and not DFT, 2 runs (108 to 118 atoms): 2 s each on one shared H100.", "rev-vdW-DF2 relaxation of a slab in our DFT code, 9 runs (108 to 118 atoms): 61 to 786 s each on 16 vCPUs (AMD EPYC, Intel Xeon).", "rev-vdW-DF2 single point on a slab in our DFT code, with a search for lower electronic states, 7 runs (108 to 118 atoms): 33 to 362 s each on 16 vCPUs (AMD EPYC, Intel Xeon).", "a search for a fragment's poses with the learned potential PET-MAD (94 atoms): 673 s on 16 vCPUs (AMD EPYC).", "a search for a fragment's poses among spectators with the learned potential PET-MAD (118 atoms): 1,653 s on 16 vCPUs (Intel Xeon).", "r²SCAN+rVV10 single point on a slab in our DFT code, with a search for lower electronic states, 4 runs (108 to 118 atoms): 172 to 276 s each on 16 vCPUs (AMD EPYC, Intel Xeon).", "optB88-vdW single point on a slab in our DFT code, with a search for lower electronic states, 4 runs (108 to 118 atoms): 95 to 149 s each on 16 vCPUs (Intel Xeon).", "RPBE single point on a slab in our DFT code, with a search for lower electronic states, 4 runs (108 to 118 atoms): 39 to 89 s each on 16 vCPUs (AMD EPYC, Intel Xeon).", "rev-vdW-DF2 force constants of an adsorbate by finite differences in our DFT code, 2 runs (118 atoms): 755 to 790 s each on 16 vCPUs (Intel Xeon).", "rev-vdW-DF2 relaxation with a molecule's height held in our DFT code, with the learned potential PET-MAD choosing the steps (118 atoms): 296 s on 16 vCPUs (Intel Xeon)."]}